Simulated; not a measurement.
{"material": "amorphous BaTiO₃ on InP", "family": "amorphous insulators on silicon, germanium and other cubic channels", "design": {"channel": "InP", "host": "Ti", "guest": "Ba", "share": 0.5, "nitrogen": 0}, "what": "one cell of amorphous BaTiO₃", "formula": "Ba20Ti20O60", "method": "Quenched from the melt with the learned potential PET-MAD, which also gave the vibrations, and relaxed with its cell in r²SCAN (our DFT code). The gap with vibrations is from one snapshot, so its difference from the gap at rest is noisy. A gap is at Γ. It passes over one filled level for every 20 anions, and up to as many empty ones that are spread over fewer than ten atoms. The optical permittivity is from r²SCAN in VASP.", "check_against_measurements": {"summary": "This method failed its check, against internal photoemission from one group on 12 channels and photoemission from seven groups on silicon. Between channels, a change in the insulator's conduction edge over the channel's valence edge was 0.68 eV off (root mean square), where 0.5 was allowed and predicting no change gives 0.70. A change of insulator was 0.69 eV off for electrons, against 0.64, and 0.87 for holes, against 0.92. Without silica, both were about twice as far off as predicting no change. Against internal photoemission, the conduction edges of insulators other than silica lay 0.5 eV too low on silicon, on average, and 0.5 eV too high on germanium. Barriers for holes were 0.7 eV too high on average, and Al₂O₃'s and HfO₂'s on silicon 0.9 to 2.3 eV too high. Nine of the alloy channels weren't compared, SiGe among them. The channel's gap, which the barrier for electrons subtracts, is unchecked, as are the density, the permittivity and the bonds.", "properties": {}}, "caveats": ["By our own rule, a cell is partly crystallised if its cations' strongest Bragg peak is over half a perfect crystal's. Glassy ones have 0.15 to 0.4 of it, and some lie between.", "The hybrid's gaps of these glasses can miss those of real films by about 2 eV either way. Silica's is 9.9 eV against a measured 8.9 (Afanas'ev and Stesmans, 2000)."], "quench_ps": 13.8, "partly_crystallised": false, "density_g_cm3": 4.256, "optical_permittivity_zz": 3.411, "gap_ev": {"r2scan": 3.759, "hse06": 5.0, "dielectric_dependent_pbe0": 6.189, "dielectric_dependent_pbe0_with_vibrations": 6.001}, "cations": {"Ba": {"anions_around": 6.55, "median_bond_angstrom": 2.777}, "Ti": {"anions_around": 4.45, "median_bond_angstrom": 1.848}}, "largest_force_left_ev_angstrom": 0.047, "structure_from_learned_potential": {"lattice_angstrom": [[12.214, 0.0, 0.0], [0.0, 12.214, 0.0], [0.0, 0.0, 12.214]], "sites_fractional": [["O", 0.1902, 0.3155, 0.6561], ["Ba", 0.5685, 0.2688, 0.75], ["Ba", 0.3274, 0.0153, 0.1949], ["O", 0.9127, 0.8846, 0.8743], ["Ba", 0.4397, 0.5374, 0.9169], ["O", 0.9589, 0.9042, 0.6269], ["Ti", 0.6192, 0.9763, 0.6901], ["Ba", 0.6286, 0.7328, 0.8257], ["O", 0.7445, 0.8926, 0.7092], ["Ti", 0.529, 0.7986, 0.0784], ["Ti", 0.2004, 0.8952, 0.4241], ["O", 0.3132, 0.2173, 0.2896], ["O", 0.8424, 0.6293, 0.1216], ["O", 0.2461, 0.1417, 0.8507], ["O", 0.4821, 0.8741, 0.193], ["Ba", 0.7514, 0.2113, 0.2249], ["O", 0.2972, 0.7051, 0.2455], ["O", 0.7016, 0.6095, 0.5022], ["Ba", 0.4818, 0.1199, 0.4473], ["O", 0.4437, 0.7432, 0.9763], ["O", 0.9862, 0.466, 0.7818], ["Ba", 0.1709, 0.5342, 0.7072], ["O", 0.1905, 0.2221, 0.0671], ["O", 0.7846, 0.1466, 0.4283], ["O", 0.6281, 0.8838, 0.9988], ["O", 0.03, 0.4533, 0.0088], ["O", 0.6568, 0.1166, 0.6274], ["O", 0.3401, 0.9366, 0.4142], ["O", 0.0343, 0.2439, 0.8827], ["Ti", 0.695, 0.4081, 0.974], ["Ti", 0.8861, 0.8244, 0.7463], ["Ti", 0.2516, 0.329, 0.362], ["O", 0.355, 0.3547, 0.4723], ["O", 0.2235, 0.4588, 0.285], ["O", 0.5784, 0.9303, 0.5529], ["O", 0.5061, 0.913, 0.7629], ["Ti", 0.1763, 0.7642, 0.1629], ["O", 0.6195, 0.6954, 0.1424], ["Ba", 0.3953, 0.8248, 0.605], ["Ti", 0.7815, 0.6332, 0.3852], ["O", 0.2345, 0.853, 0.0692], ["O", 0.9152, 0.5824, 0.4104], ["O", 0.1171, 0.0803, 0.2412], ["Ti", 0.4735, 0.559, 0.6567], ["Ba", 0.1115, 0.1223, 0.682], ["O", 0.1861, 0.7816, 0.5252], ["Ti", 0.7685, 0.1993, 0.5666], ["Ti", 0.7138, 0.571, 0.1372], ["Ba", 0.792, 0.8455, 0.1499], ["O", 0.447, 0.5262, 0.2615], ["Ti", 0.3286, 0.3172, 0.6164], ["Ti", 0.0641, 0.1724, 0.138], ["O", 0.6426, 0.0768, 0.8415], ["Ba", 0.8093, 0.5133, 0.6502], ["O", 0.6023, 0.5343, 0.7248], ["O", 0.6667, 0.5532, 0.9766], ["Ti", 0.6032, 0.0371, 0.9806], ["Ti", 0.0285, 0.9524, 0.1994], ["O", 0.5634, 0.2493, 0.2991], ["O", 0.4039, 0.1938, 0.633], ["O", 0.1879, 0.6066, 0.903], ["O", 0.4688, 0.0783, 0.0257], ["Ti", 0.18, 0.509, 0.0042], ["Ba", 0.4468, 0.2925, 0.1369], ["O", 0.018, 0.8178, 0.1294], ["O", 0.125, 0.9935, 0.4987], ["Ba", 1.0, 0.147, 0.414], ["O", 0.4095, 0.6604, 0.7398], ["Ba", 0.5193, 0.7261, 0.3463], ["Ba", 0.7964, 0.9241, 0.4815], ["Ti", 0.1859, 0.2499, 0.9198], ["Ba", 0.3258, 0.9344, 0.8886], ["Ba", 0.8596, 0.0903, 0.8906], ["Ba", 0.571, 0.4298, 0.4155], ["O", 0.8293, 0.6926, 0.7791], ["O", 0.7081, 0.3341, 0.5784], ["O", 0.3964, 0.4293, 0.6946], ["O", 0.0413, 0.7384, 0.7268], ["Ba", 0.0067, 0.4786, 0.2545], ["O", 0.7168, 0.087, 0.0592], ["O", 0.9732, 0.2625, 0.2052], ["Ti", 0.0989, 0.8427, 0.6393], ["O", 0.8992, 0.1771, 0.6307], ["O", 0.7048, 0.5419, 0.2864], ["O", 0.1196, 0.3066, 0.4104], ["O", 0.1975, 0.9163, 0.7177], ["Ba", 0.9846, 0.6885, 0.9509], ["O", 0.565, 0.3476, 0.9503], ["O", 0.9896, 0.0547, 0.0799], ["O", 0.1482, 0.8722, 0.2808], ["O", 0.2312, 0.3919, 0.904], ["Ti", 0.9645, 0.3812, 0.8928], ["O", 0.752, 0.7769, 0.3443], ["O", 0.7265, 0.4069, 0.1171], ["Ti", 0.3143, 0.5569, 0.2168], ["O", 0.8145, 0.3505, 0.8937], ["O", 0.9158, 0.9673, 0.286], ["O", 0.318, 0.4923, 0.0775], ["O", 0.1418, 0.6156, 0.1216], ["O", 0.4617, 0.6156, 0.5224]]}, "structure_after_r2scan": {"lattice_angstrom": [[11.978, 0.418, 0.028], [0.418, 11.806, -0.074], [0.028, -0.074, 12.884]], "sites_fractional": [["O", 0.1804, 0.3526, 0.647], ["Ba", 0.5291, 0.2575, 0.7418], ["Ba", 0.3145, 0.0178, 0.1803], ["O", 0.9199, 0.8897, 0.8579], ["Ba", 0.4334, 0.5493, 0.9105], ["O", 0.9543, 0.9221, 0.6273], ["Ti", 0.6272, 0.9759, 0.7072], ["Ba", 0.647, 0.7293, 0.8346], ["O", 0.7445, 0.8686, 0.6989], ["Ti", 0.5362, 0.8022, 0.0807], ["Ti", 0.1957, 0.8959, 0.4149], ["O", 0.3373, 0.2139, 0.2729], ["O", 0.8348, 0.6111, 0.103], ["O", 0.2621, 0.1272, 0.8553], ["O", 0.4786, 0.8746, 0.1907], ["Ba", 0.7699, 0.1863, 0.2273], ["O", 0.2871, 0.6967, 0.2394], ["O", 0.7766, 0.5492, 0.4975], ["Ba", 0.4784, 0.1209, 0.4302], ["O", 0.4559, 0.7563, 0.9739], ["O", 0.9913, 0.4724, 0.8029], ["Ba", 0.1752, 0.5544, 0.7142], ["O", 0.183, 0.1977, 0.0712], ["O", 0.7914, 0.1439, 0.4579], ["O", 0.6481, 0.884, 0.0222], ["O", 0.0364, 0.4404, 0.0159], ["O", 0.728, 0.1078, 0.6867], ["O", 0.3391, 0.9269, 0.4035], ["O", 0.0458, 0.2355, 0.8763], ["Ti", 0.6869, 0.3941, 0.9698], ["Ti", 0.9006, 0.8194, 0.7386], ["Ti", 0.2816, 0.3278, 0.3525], ["O", 0.3906, 0.354, 0.4462], ["O", 0.2074, 0.4505, 0.2814], ["O", 0.5774, 0.9865, 0.5752], ["O", 0.5145, 0.894, 0.7596], ["Ti", 0.164, 0.7642, 0.1604], ["O", 0.6066, 0.6804, 0.1487], ["Ba", 0.4031, 0.8427, 0.5987], ["Ti", 0.7764, 0.6337, 0.3852], ["O", 0.2214, 0.8475, 0.068], ["O", 0.9068, 0.6721, 0.3375], ["O", 0.1059, 0.0867, 0.2539], ["Ti", 0.4689, 0.5636, 0.6528], ["Ba", 0.1341, 0.1494, 0.6816], ["O", 0.1899, 0.7843, 0.5129], ["Ti", 0.7759, 0.2053, 0.5881], ["Ti", 0.7075, 0.5535, 0.1331], ["Ba", 0.7879, 0.8134, 0.1982], ["O", 0.4346, 0.5025, 0.2643], ["Ti", 0.3063, 0.3241, 0.575], ["Ti", 0.0569, 0.1832, 0.1547], ["O", 0.6199, 0.0607, 0.8484], ["Ba", 0.8069, 0.4809, 0.6773], ["O", 0.589, 0.5407, 0.738], ["O", 0.6599, 0.5452, 0.9765], ["Ti", 0.5977, 0.0381, 0.9872], ["Ti", 0.0102, 0.9619, 0.2099], ["O", 0.586, 0.2354, 0.3009], ["O", 0.3654, 0.1906, 0.6136], ["O", 0.1908, 0.6012, 0.912], ["O", 0.4584, 0.0702, 0.0307], ["Ti", 0.1849, 0.4975, 0.0054], ["Ba", 0.4816, 0.2873, 0.1342], ["O", 0.0018, 0.8268, 0.1361], ["O", 0.117, 0.9973, 0.495], ["Ba", 0.0066, 0.1842, 0.4274], ["O", 0.376, 0.6606, 0.7275], ["Ba", 0.4821, 0.7203, 0.3357], ["Ba", 0.7908, 0.9256, 0.4923], ["Ti", 0.1925, 0.2313, 0.9316], ["Ba", 0.3198, 0.9068, 0.8786], ["Ba", 0.8422, 0.1005, 0.874], ["Ba", 0.5948, 0.417, 0.4166], ["O", 0.8526, 0.6848, 0.783], ["O", 0.6686, 0.3218, 0.5953], ["O", 0.3938, 0.429, 0.6511], ["O", 0.0533, 0.7479, 0.7042], ["Ba", 0.9914, 0.5055, 0.2289], ["O", 0.6917, 0.1296, 0.0463], ["O", 0.9739, 0.2851, 0.231], ["Ti", 0.1024, 0.8611, 0.6214], ["O", 0.9117, 0.2512, 0.6192], ["O", 0.7235, 0.5371, 0.279], ["O", 0.197, 0.2749, 0.4532], ["O", 0.2036, 0.9261, 0.6989], ["Ba", 0.9766, 0.6939, 0.9538], ["O", 0.5578, 0.3455, 0.93], ["O", 0.967, 0.0771, 0.1058], ["O", 0.1366, 0.8724, 0.2791], ["O", 0.2431, 0.3721, 0.9169], ["Ti", 0.9712, 0.3785, 0.8996], ["O", 0.6909, 0.7693, 0.3797], ["O", 0.701, 0.3891, 0.1115], ["Ti", 0.3033, 0.5423, 0.2124], ["O", 0.8199, 0.3457, 0.8969], ["O", 0.8921, 0.9766, 0.2901], ["O", 0.324, 0.4829, 0.0775], ["O", 0.1361, 0.613, 0.1169], ["O", 0.4899, 0.631, 0.5309]]}, "run_times": ["r²SCAN and HSE06 on the channel's crystal in our DFT code (8 atoms): 28 s on 16 vCPUs (AMD EPYC).", "melt, quench and vibrations of the glass with PET-MAD, 6 runs (100 atoms): 1,839 to 3,179 s each on 4 vCPUs (AMD EPYC).", "r²SCAN relaxation of the glass in our DFT code, 6 runs (100 atoms): 161 to 1,033 s each on 16 vCPUs (AMD EPYC, Intel Xeon).", "levels of the glass in our DFT code, once with HSE06 and twice with dielectric-dependent PBE0, 6 runs (100 atoms): 462 to 707 s each on 16 vCPUs (AMD EPYC, Intel Xeon).", "melt and quench of the insulator on the channel with PET-MAD, 10 runs (235 atoms): 760 to 1,197 s each on 16 vCPUs (AMD EPYC, Intel Xeon).", "r²SCAN relaxation of the stack in our DFT code, 10 runs (235 atoms): 251 to 952 s each on 16 vCPUs (AMD EPYC, Intel Xeon)."]}